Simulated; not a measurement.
{"formula": "Ag2Au5Zn3", "space_group": "C2/c", "property": "electric field gradients and quadrupole couplings", "method": {"name": "r²SCAN", "program": "dft", "known_error": "These runs use's own PAW data, which differ from the ground state's."}, "notes": ["The gradients are for atoms at rest. Vzz is the tensor's principal value of largest size. A coupling is the size of eQVzz/h, for the isotope's tabulated quadrupole moment Q (Stone, IAEA, INDC(NDS)-0833, 2021). A site's number counts its element's sites in the structure's order.", "Spin–orbit coupling is left out, which can move the gradients at and beside Au. In our tests it moved some heavy elements' by next to nothing, and Bi's in Bi₂Se₃ by over half."], "caution": "Some of these results are doubtful; see the notes after them.", "values": {"sites": {"Ag": {"Vzz_1e21_V_per_m2": -3.01, "asymmetry": 0.89}, "Au1": {"Vzz_1e21_V_per_m2": -8.09, "asymmetry": 0.26, "Vzz_axis": "along c", "isotope": "197Au", "quadrupole_coupling_size_MHz": 107, "highest_NQR_line_MHz": 54.1}, "Au2": {"Vzz_1e21_V_per_m2": -9.63, "asymmetry": 0.81, "Vzz_axis": "at 35° to its shortest bond (to Zn)", "isotope": "197Au", "quadrupole_coupling_size_MHz": 127, "highest_NQR_line_MHz": 70.3}, "Au3": {"Vzz_1e21_V_per_m2": 6.52, "asymmetry": 0.7, "Vzz_axis": "at 78° to its shortest bond (to Zn)", "isotope": "197Au", "quadrupole_coupling_size_MHz": 86.3, "highest_NQR_line_MHz": 46.5}, "Zn1": {"Vzz_1e21_V_per_m2": 2.52, "asymmetry": 0.93, "isotope": "67Zn", "quadrupole_coupling_size_MHz": 7.44, "highest_NQR_line_MHz": 1.99}, "Zn2": {"Vzz_1e21_V_per_m2": 4.34, "asymmetry": 0.79, "isotope": "67Zn", "quadrupole_coupling_size_MHz": 12.8, "highest_NQR_line_MHz": 3.51}}}, "structure": {"cell": {"a": 9.657, "b": 12.669, "c": 5.459, "beta": 94.8}, "sites": [["Ag", "8f", 0.1252, 0.2373, 0.1205], ["Au", "4e", 0, 0.0344, 0.25], ["Au", "8f", 0.1175, 0.3397, 0.6027], ["Au", "8f", 0.2326, 0.4545, 0.0117], ["Zn", "4e", 0, 0.4636, 0.25], ["Zn", "8f", 0.1378, 0.1399, 0.6099]], "relaxed_in": "r²SCAN", "starting_structure": "a calculated one from the Alexandria database"}, "ground_state": {"method": "r²SCAN", "program": "dft", "energy_above_hull_meV_per_atom": 26, "magnetic_order": "none"}, "notes_on_the_results": {"notes": ["At Au3, a coarser mesh of k-points changes the gradient by 6%.", "By Löwdin's projections in the DFT code, Au1's d orbitals hold 9.78 electrons, and dxy + dx²−y² − (dxz + dyz)/2 − dz² is +0.01, with z along the axis of Vzz; Au2's d orbitals hold 9.79 electrons, and dxy + dx²−y² − (dxz + dyz)/2 − dz² is +0.01, with z along the axis of Vzz; Au3's d orbitals hold 9.79 electrons, and dxy + dx²−y² − (dxz + dyz)/2 − dz² is −0.01, with z along the axis of Vzz. These counts move charge from anions to cations, so they compare only between sites with like neighbours, and to about 0.03 electron. A positive imbalance makes Vzz more positive, but uneven p orbitals, which aren't counted, often outweigh it.", "The gradient at Au1, Au2 and Au3 is less sure than the known error says. Those of linear gold(I) were 11 to 38% too small, and those of square-planar gold(III) up to 1.9 mm/s off, most of all where the measured one is near zero.", "At Ag, Zn1 and Zn2, a coarser mesh of k-points may change the gradient by up to a quarter, or by 0.04 × 10²¹ V/m² where it is small.", "Where the asymmetry is near 1, Vzz's sign and axis say little."]}, "run_times": {"this_property": ["r²SCAN single point with electric field gradients (20 atoms, 588 k-points): 1.8 min on 16 vCPUs (Intel Xeon).", "r²SCAN single point with electric field gradients on a coarser k-mesh as a check (20 atoms, 288 k-points): 71 s on 16 vCPUs (Intel Xeon).", "r²SCAN single point (20 atoms, 288 k-points): 58 s on 16 vCPUs (Intel Xeon).", "Together these used 63 vCPU-minutes."]}}